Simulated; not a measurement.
{"formula": "TiCuAu", "space_group": "I4mm", "property": "electric field gradients and quadrupole couplings", "method": {"name": "r²SCAN", "program": "dft", "known_error": "These runs use the DFT code's usual PAW data, as the ground state did."}, "notes": ["The gradients are for atoms at rest. Vzz is the tensor's principal value of largest size. A coupling is the size of eQVzz/h, for the isotope's tabulated quadrupole moment Q (Stone, IAEA, INDC(NDS)-0833, 2021).", "Spin–orbit coupling is left out, which can move the gradients at and beside Au. In our tests it moved some heavy elements' by next to nothing, and Bi's in Bi₂Se₃ by over half.", "The gradients are those of the magnetic state, whose order, uneven filling of the orbitals or slight distortion can give a site a gradient or an asymmetry that the structure's symmetry forbids. Where it makes a site's atoms differ, the largest is given. An NQR line leaves out the hyperfine field of that order, which would split it.", "The remaining notes are on the crystal's structure and ground state.", "r²SCAN can give a metal moments that are too large, or that the real one lacks, and can choose the wrong order."], "caution": "Some of these results are doubtful; see the notes after them.", "structure": {"cell": {"a": 3.29, "c": 8.341}, "sites": [["Ti", "2a", 0, 0, 0], ["Cu", "2a", 0, 0, 0.3389], ["Au", "2a", 0, 0, 0.6751]], "relaxed_in": "r²SCAN", "starting_structure": "a calculated one from the Alexandria database"}, "values": {"sites": {"Ti": {"Vzz_1e21_V_per_m2": 1.27, "asymmetry": 0.0, "isotope": "49Ti", "quadrupole_coupling_size_MHz": 7.6, "highest_NQR_line_MHz": 1.63}, "Cu": {"Vzz_1e21_V_per_m2": -0.05, "asymmetry": 0.0, "isotope": "63Cu", "quadrupole_coupling_size_MHz": 0.243, "highest_NQR_line_MHz": 0.121}, "Au": {"Vzz_1e21_V_per_m2": -10.4, "asymmetry": 0.0, "Vzz_axis": "along c (along its bonds to Cu and Ti)", "isotope": "197Au", "quadrupole_coupling_size_MHz": 138, "highest_NQR_line_MHz": 69.0}}}, "ground_state": {"method": "r²SCAN", "program": "dft", "energy_above_hull_meV_per_atom": 0, "magnetic_order": "antiferromagnetic"}, "notes_on_the_results": {"notes": ["By Löwdin's projections in the DFT code, Au's d orbitals hold 9.58 electrons, and dxy + dx²−y² − (dxz + dyz)/2 − dz² is +0.07, with z along the axis of Vzz. These counts move charge from anions to cations, so they compare only between sites with like neighbours, and to about 0.03 electron. A positive imbalance makes Vzz more positive, but uneven p orbitals, which aren't counted, often outweigh it.", "The gradient at Au is less sure than the known error says. Those of linear gold(I) were 11 to 38% too small, and those of square-planar gold(III) up to 1.9 mm/s off, most of all where the measured one is near zero.", "At Ti and Cu, a coarser mesh of k-points may change the gradient by up to a quarter, or by 0.04 × 10²¹ V/m² where it is small."]}, "run_times": {"this_property": ["r²SCAN single point with electric field gradients (6 atoms, 4,332 k-points, spin-polarised): 3.8 min on 4 vCPUs (Intel Xeon).", "r²SCAN single point with electric field gradients on a coarser k-mesh as a check (6 atoms, 1,960 k-points, spin-polarised): 2.0 min on 4 vCPUs (Intel Xeon).", "r²SCAN single point (6 atoms, 2,304 k-points, spin-polarised): 24 s on 16 vCPUs (AMD EPYC).", "Together these used 29 vCPU-minutes."]}}